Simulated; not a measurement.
{"material": "I4/mcm W₂B(211) on I4/mcm W₅Si₃(110)", "family": "joints between two conductors", "design": {"substrate": "W5Si3", "film": "W2B", "fit": 1}, "method": "One abrupt interface between two stoichiometric slabs in vacuum, at 0 K, with the film strained to the substrate. Indices are on the axes of each space group's standard setting. Each crystal was relaxed beforehand in r²SCAN+rVV10 in VASP. The learned potential PET-MAD ranked its faces and endings, and with D3 chose the arrangement, and but for magnetic metals and some other magnets set the film's thinning and inner displacements and each slab's far face, which DFT holds as they are. r²SCAN+rVV10 in our DFT code (PAW, 480 eV, dipole correction) relaxed up to 6 Å on each side of the interface, and the same atoms of each slab alone, for up to three pairs of endings. The values are those of the pair with the highest work of separation less the cost of its two cuts, which is the potential's less what the bare slabs gain in DFT.", "check_against_measurements": {"summary": "The works were compared with published values for 30 pairs. The 6 pairs of solid elements, whose values rest on estimated surface energies, were 0.27 J/m² off (root mean square), but the 24 of a metal on a carbide, nitride or boride, mostly measured as liquid drops and then raised by 28% (the median by which the solid metals' calculated surface energies exceed their liquids' measured surface tensions), were 1.3 J/m² too high on average, and their differences hardly beat predicting none (1.15 against 1.26 J/m²). The work functions of 41 faces, nearly all of elements, were 0.31 eV off, and 0.11 eV too low on average. Works between other compounds, and the distance, are unchecked. About a fifth of the library was added after this comparison: most of its magnets, ordered alloys and semimetals, every crystal of over 24 atoms, and those with Pr, Nd or a noble gas.", "properties": {"work of separation": {"bar": "missed, with an error in a change of 1.18 J/m², against a bar of 0.45 and 1.44 for predicting no change", "least_change_taken_as_resolved": "1.45 J/m²"}, "contact potential": {"bar": "missed, with an error in a change of 0.41 eV, against a bar of 0.30 and 0.82 for predicting no change", "least_change_taken_as_resolved": "0.45 eV"}}}, "warnings": ["Nothing tests how far the two crystals would react in time, or whether this interface could be grown. Other faces, endings or oxygen contents can give very different values."], "caution": "Some of these results are doubtful; see the notes after them.", "substrate": {"formula": "W5Si3", "space_group": "I4/mcm", "lattice_lengths_A": [9.595, 9.595, 4.925], "face": "(110)", "cells_in_the_ending": 1, "outer_planes_before_relaxing": "W₂Si, W₂ at 1.0 Å, W₂Si₂ at 2.4 Å", "on_the_relaxed_bare_face": "each element's outermost atom lies at a depth of 0.0 Å for Si and 0.3 Å for W", "bare_work_function_eV": 4.69}, "film": {"formula": "W2B", "space_group": "I4/mcm", "lattice_lengths_A": [5.542, 5.542, 4.753], "face": "(211)", "cells_in_the_ending": 1, "outer_planes_before_relaxing": "WB, W₂ at 0.5 Å, WB at 1.0 Å, WB at 2.3 Å", "on_the_relaxed_bare_face": "each element's outermost atom lies at a depth of 0.0 Å for B and 0.3 Å for W", "note": "The lattice lengths are the unstrained crystal's, and the bare levels the strained film's.", "bare_work_function_eV": 4.9}, "fit": "3 cells of W₂B(211) on 3 of W₅Si₃(110), with [01-1] along [1-1-1], in 100.3 Å² and 204 atoms; the film is strained by +2.8% and −2.1% in the plane and +0.1% along its normal", "values": {"work_of_separation_J_per_m2": 5.11, "shortest_distance_across_A": 2.08, "contact_potential_eV": 0.21}, "standard_errors": {}, "definitions": {"work_of_separation_J_per_m2": "The energy to part the interface into two relaxed slabs, with the film still strained.", "shortest_distance_across_A": "The shortest distance between an atom of the substrate and one of the film.", "contact_potential_eV": "The film's work function less the substrate's, on the bare faces that join."}, "search": ["the learned potential PET-MAD, with D3's dispersion, relaxed 30 placings of 3 pairs of endings, and has a work of separation of 5.35 J/m² for this one", "W₅Si₃ ends, before relaxing and in one cell of its face, in W₂Si, W₂ at 1.0 Å, W₂Si₂ at 2.4 Å", "W₂B ends, before relaxing and in one cell of its face, in WB, W₂ at 0.5 Å, WB at 1.0 Å, WB at 2.3 Å"], "other_endings": ["in the same DFT with W₅Si₃ ending in Si, W₂Si at 1.0 Å, W₂ at 2.0 Å (the cut goes through a plane of Si₂, and leaves it partly filled, with Si), which ranks 0.49 J/m² behind: contact potential −0.03 eV and work of separation 4.68 J/m², with a bare work function of 4.93 eV for W₅Si₃ and B–Si nearest across (its joined cell's furthest atom, of Si, moved 2.10 Å; less sure, for a rearranged joined cell and a rearranged bare slab)", "in the same DFT with W₅Si₃ ending in Si₂, W₂Si at 1.0 Å, W₂ at 2.0 Å, which ranks 1.12 J/m² behind: contact potential +0.07 eV and work of separation 4.00 J/m², with a bare work function of 4.83 eV for W₅Si₃ and B–Si nearest across (its joined cell's furthest atom, of Si, moved 0.38 Å)"], "bonding": "shortest distance across 2.08 Å (B–W, the film's atom first); contacts within 1.17 times their covalent radii and 0.7 Å of both atoms' shortest: B–W 6.0 per nm² at 2.08–2.42 Å, W–Si 5.0 per nm² at 2.35–3.09 Å, W–W 21.9 per nm² at 2.57–3.41 Å", "structure": {"cell_A": [[-2.463, 6.785, 0.0], [-12.313, -6.785, 0.0], [0.0, 0.0, 40.32]], "symbols": "Si Si W W Si W W W W Si Si W W Si W W Si Si W W Si W W W W Si Si W W Si W W Si Si W W Si W W W W Si Si W W Si W W Si Si W W Si W W W W Si Si W W Si W W Si Si W W Si W W W W Si Si W W Si W W Si Si W W Si W W W W Si Si W W Si W W B W W W W B B W W W W B B W W W W B B W W W W B B W W W W B B W W W W B B W W W W B B W W W W B B W W W W B B W W W W B B W W W W B B W W W W B B W W W W B B W W W W B B W W W W B B W W W W B B W W W W B B W W W W B", "substrate_atoms": 96, "positions_from_the_learned_potential_A": [[-8.62, 0.01, 7.13], [-6.16, 0.0, 7.13], [-4.93, 4.76, 8.24], [-4.92, 2.03, 8.24], [-7.39, 3.39, 8.23], [-7.39, 1.05, 9.19], [-4.92, -1.05, 9.19], [-3.69, 3.39, 10.62], [-6.16, 3.39, 10.62], [-2.46, -1.1, 10.57], [-4.92, 1.1, 10.57], [-4.92, -1.0, 11.94], [-7.39, 1.0, 11.94], [-7.39, 3.39, 12.86], [-4.93, 2.03, 12.97], [-4.93, 4.76, 12.97], [-6.16, 0.0, 13.97], [-8.62, -0.0, 13.97], [-4.94, -2.04, 14.94], [-7.39, 2.03, 14.97], [-4.92, 3.39, 15.05], [-4.89, 1.03, 15.99], [-2.47, -1.02, 15.95], [-6.16, 3.42, 17.31], [-3.69, 3.42, 17.32], [-4.98, -1.07, 17.27], [-7.42, 1.1, 17.4], [-2.81, -0.24, 19.91], [-4.97, 1.03, 18.76], [-4.88, 3.63, 19.58], [-7.3, 1.98, 19.81], [-4.88, -2.05, 19.5], [-3.7, 0.01, 7.13], [-1.24, 0.0, 7.13], [-12.32, -2.02, 8.24], [-12.31, -4.76, 8.24], [-2.47, 3.39, 8.23], [-2.46, 1.05, 9.19], [-2.46, 5.73, 9.19], [-11.08, -3.39, 10.62], [-13.54, -3.39, 10.62], [-12.31, -1.1, 10.57], [-12.31, -5.69, 10.57], [-2.46, 5.78, 11.94], [-2.46, 1.0, 11.94], [-2.46, 3.39, 12.86], [-12.31, -4.76, 12.97], [-12.31, -2.03, 12.97], [-1.23, 0.0, 13.97], [-3.69, -0.0, 13.97], [-2.47, 4.75, 14.93], [-2.47, 2.03, 15.0], [-12.33, -3.4, 15.05], [-12.36, -5.77, 16.01], [-12.3, -1.02, 15.99], [-13.53, -3.38, 17.32], [-11.06, -3.37, 17.27], [-2.38, 5.68, 17.28], [-2.49, 1.05, 17.49], [-12.35, -0.93, 18.93], [-12.39, -5.89, 18.77], [-12.13, -3.56, 19.48], [-2.44, 2.45, 19.65], [-2.55, 5.07, 19.64], [-13.55, 0.01, 7.13], [-11.09, 0.0, 7.13], [-7.39, -2.02, 8.24], [-9.85, 2.03, 8.24], [-9.85, -3.39, 8.23], [-12.31, 1.05, 9.19], [-9.85, -1.05, 9.19], [-6.16, -3.39, 10.62], [-8.62, -3.39, 10.62], [-7.38, -1.1, 10.57], [-9.85, 1.1, 10.57], [-9.85, -1.0, 11.94], [-12.31, 1.0, 11.94], [-9.85, -3.39, 12.86], [-9.85, 2.03, 12.97], [-7.39, -2.03, 12.97], [-11.08, -0.0, 13.97], [-13.54, -0.0, 13.97], [-9.84, -2.03, 14.97], [-9.83, -4.76, 14.96], [-7.4, -3.4, 15.08], [-9.85, 1.01, 16.01], [-7.39, -1.01, 15.99], [-8.61, -3.41, 17.38], [-8.64, 3.36, 17.35], [-9.8, -1.06, 17.35], [-12.34, 1.06, 17.32], [-7.33, -0.95, 18.82], [-9.81, 0.95, 18.94], [-7.42, -3.27, 19.72], [-9.75, -4.92, 19.64], [-9.95, -2.02, 19.61], [-12.89, -2.5, 33.19], [-1.83, -0.59, 32.94], [-2.85, 3.61, 32.86], [-13.02, -4.8, 32.71], [-13.94, -0.58, 32.5], [-3.1, 1.32, 32.76], [-0.78, 0.24, 31.05], [-12.82, -2.45, 30.89], [-11.34, -4.98, 30.68], [-3.44, 4.69, 30.63], [-2.0, 2.15, 30.34], [-13.98, -0.52, 30.15], [-11.9, -1.5, 28.91], [-0.88, 0.27, 28.76], [-1.88, 4.5, 28.45], [-12.04, -3.79, 28.4], [-13.07, 0.41, 28.05], [-1.94, 2.16, 27.87], [-12.38, -5.52, 26.78], [-11.93, -1.5, 26.6], [-2.29, 0.46, 26.23], [-2.58, 5.72, 26.19], [-13.45, -3.62, 25.87], [-13.09, 0.41, 25.75], [-2.84, 3.98, 24.52], [-12.32, -5.51, 24.37], [-13.34, -1.25, 23.98], [-2.96, 1.65, 23.96], [-3.95, 5.89, 23.7], [-1.19, 3.19, 23.54], [-11.38, -4.54, 22.34], [-2.89, 3.97, 22.17], [-1.31, 1.47, 21.84], [-13.88, 0.01, 21.58], [-12.58, -2.6, 21.58], [-3.87, 5.91, 21.45], [-4.68, 2.03, 33.19], [-5.94, -2.85, 32.94], [-6.95, 1.34, 32.86], [-4.81, -0.28, 32.71], [-5.73, 3.94, 32.5], [-7.21, -0.94, 32.76], [-4.89, -2.03, 31.05], [-4.62, 2.08, 30.89], [-3.13, -0.46, 30.68], [-7.55, 2.43, 30.63], [-6.1, -0.11, 30.34], [-5.77, 4.01, 30.15], [-3.69, 3.03, 28.91], [-4.99, -1.99, 28.76], [-5.99, 2.24, 28.45], [-3.83, 0.74, 28.4], [-4.86, 4.93, 28.05], [-6.04, -0.1, 27.87], [-4.18, -0.99, 26.78], [-3.72, 3.03, 26.6], [-6.39, -1.8, 26.24], [-6.67, 3.5, 26.22], [-5.24, 0.9, 25.86], [-4.83, 4.93, 25.7], [-7.09, 1.81, 24.68], [-4.1, -1.0, 24.34], [-5.12, 3.19, 24.05], [-7.04, -0.55, 23.99], [-5.63, -3.07, 23.67], [-5.17, 0.87, 23.49], [-3.18, -0.08, 22.24], [-7.0, 1.73, 22.38], [-5.65, -0.72, 21.62], [-5.87, 4.37, 21.81], [-4.43, 1.8, 21.42], [-8.11, 3.64, 21.37], [-8.78, -0.23, 33.19], [-10.04, -5.11, 32.94], [-11.05, -0.92, 32.86], [-8.91, -2.54, 32.71], [-9.84, 1.68, 32.5], [-11.31, -3.2, 32.76], [-8.99, -4.29, 31.05], [-8.72, -0.19, 30.89], [-7.23, -2.72, 30.68], [-11.65, 0.17, 30.63], [-10.21, -2.38, 30.34], [-9.87, 1.74, 30.15], [-7.8, 0.76, 28.91], [-9.09, -4.25, 28.76], [-10.09, -0.02, 28.45], [-7.94, -1.53, 28.4], [-8.96, 2.67, 28.05], [-10.15, -2.36, 27.87], [-8.28, -3.25, 26.78], [-7.82, 0.76, 26.6], [-10.5, -4.06, 26.24], [-10.78, 1.2, 26.2], [-9.35, -1.35, 25.86], [-8.88, 2.65, 25.68], [-11.02, -0.54, 24.43], [-8.21, -3.24, 24.38], [-9.23, 0.98, 24.02], [-11.2, -2.82, 24.0], [-12.17, 1.38, 23.78], [-9.41, -1.28, 23.52], [-7.32, -2.29, 22.3], [-11.05, -0.4, 21.87], [-9.53, -3.01, 21.94], [-9.86, 2.13, 21.73], [-8.41, -0.43, 21.35], [-9.8, -5.22, 21.7]], "relaxed_positions_A": [[-8.62, 0.01, 7.13], [-6.16, 0.0, 7.13], [-4.93, 4.76, 8.24], [-4.92, 2.03, 8.24], [-7.39, 3.39, 8.23], [-7.39, 1.05, 9.19], [-4.92, -1.05, 9.19], [-3.69, 3.39, 10.62], [-6.16, 3.39, 10.62], [-2.46, -1.1, 10.57], [-4.92, 1.1, 10.57], [-4.92, -1.0, 11.94], [-7.39, 1.0, 11.94], [-7.39, 3.39, 12.86], [-4.93, 2.03, 12.97], [-4.93, 4.76, 12.97], [-6.16, 0.0, 13.97], [-8.62, 0.0, 13.97], [-4.94, -2.04, 14.96], [-7.39, 2.02, 14.98], [-4.95, 3.39, 15.05], [-4.91, 1.03, 16.01], [-2.47, -1.03, 16.0], [-6.15, 3.44, 17.32], [-3.69, 3.42, 17.3], [-4.97, -1.07, 17.28], [-7.4, 1.12, 17.41], [-2.78, -0.26, 19.93], [-4.93, 1.03, 18.76], [-4.87, 3.64, 19.59], [-7.26, 2.01, 19.83], [-4.89, -2.03, 19.51], [-3.7, 0.01, 7.13], [-1.24, 0.0, 7.13], [-12.32, -2.02, 8.24], [-12.31, -4.76, 8.24], [-2.47, 3.39, 8.23], [-2.46, 1.05, 9.19], [-2.46, 5.73, 9.19], [-11.08, -3.39, 10.62], [-13.54, -3.39, 10.62], [-12.31, -1.1, 10.57], [-12.31, -5.69, 10.57], [-2.46, 5.78, 11.94], [-2.46, 1.0, 11.94], [-2.46, 3.39, 12.86], [-12.31, -4.76, 12.97], [-12.31, -2.03, 12.97], [-1.23, 0.0, 13.97], [-3.69, 0.0, 13.97], [-2.47, 4.75, 14.94], [-2.46, 2.01, 15.03], [-12.33, -3.4, 15.05], [-12.34, -5.77, 16.03], [-12.3, -1.02, 16.02], [-13.53, -3.39, 17.31], [-11.06, -3.39, 17.3], [-2.42, 5.67, 17.29], [-2.48, 1.03, 17.49], [-12.35, -0.96, 18.93], [-12.39, -5.9, 18.81], [-12.15, -3.57, 19.52], [-2.45, 2.44, 19.67], [-2.54, 5.06, 19.65], [-13.55, 0.01, 7.13], [-11.09, 0.0, 7.13], [-7.39, -2.02, 8.24], [-9.85, 2.03, 8.24], [-9.85, -3.39, 8.23], [-12.31, 1.05, 9.19], [-9.85, -1.05, 9.19], [-6.16, -3.39, 10.62], [-8.62, -3.39, 10.62], [-7.38, -1.1, 10.57], [-9.85, 1.1, 10.57], [-9.85, -1.0, 11.94], [-12.31, 1.0, 11.94], [-9.85, -3.39, 12.86], [-9.85, 2.03, 12.97], [-7.39, -2.03, 12.97], [-11.08, 0.0, 13.97], [-13.54, 0.0, 13.97], [-9.85, -2.03, 14.98], [-9.84, -4.76, 14.97], [-7.39, -3.39, 15.08], [-9.87, 1.02, 16.03], [-7.39, -1.0, 16.02], [-8.6, -3.39, 17.37], [-8.62, 3.36, 17.36], [-9.84, -1.06, 17.37], [-12.32, 1.06, 17.35], [-7.32, -0.91, 18.85], [-9.82, 0.93, 18.98], [-7.42, -3.28, 19.7], [-9.78, -4.89, 19.66], [-9.93, -2.0, 19.62], [-12.9, -2.47, 33.21], [-1.84, -0.56, 32.96], [-2.86, 3.63, 32.87], [-13.03, -4.78, 32.73], [-13.95, -0.56, 32.52], [-3.11, 1.34, 32.78], [-0.8, 0.26, 31.06], [-12.84, -2.42, 30.91], [-11.35, -4.96, 30.7], [-3.46, 4.71, 30.64], [-2.01, 2.17, 30.35], [-13.99, -0.5, 30.17], [-11.91, -1.47, 28.93], [-0.89, 0.3, 28.78], [-1.9, 4.53, 28.46], [-12.05, -3.77, 28.42], [-13.08, 0.43, 28.07], [-1.95, 2.19, 27.89], [-12.4, -5.49, 26.79], [-11.94, -1.48, 26.61], [-2.29, 0.47, 26.27], [-2.58, 5.74, 26.19], [-13.46, -3.62, 25.87], [-13.07, 0.42, 25.76], [-2.85, 3.98, 24.52], [-12.31, -5.51, 24.4], [-13.34, -1.24, 24.01], [-2.96, 1.64, 23.95], [-3.95, 5.89, 23.7], [-1.17, 3.19, 23.55], [-11.41, -4.54, 22.36], [-2.86, 3.96, 22.17], [-1.29, 1.44, 21.85], [-13.84, 0.01, 21.6], [-12.59, -2.58, 21.6], [-3.82, 5.89, 21.47], [-4.69, 2.05, 33.21], [-5.95, -2.83, 32.96], [-6.96, 1.37, 32.87], [-4.82, -0.26, 32.73], [-5.74, 3.97, 32.52], [-7.22, -0.92, 32.78], [-4.9, -2.0, 31.06], [-4.63, 2.1, 30.91], [-3.14, -0.43, 30.7], [-7.56, 2.45, 30.64], [-6.12, -0.09, 30.35], [-5.78, 4.03, 30.17], [-3.7, 3.05, 28.93], [-5.0, -1.96, 28.78], [-6.0, 2.26, 28.46], [-3.84, 0.76, 28.42], [-4.87, 4.95, 28.07], [-6.05, -0.07, 27.89], [-4.19, -0.97, 26.79], [-3.73, 3.05, 26.61], [-6.4, -1.79, 26.27], [-6.67, 3.52, 26.22], [-5.25, 0.91, 25.86], [-4.83, 4.95, 25.72], [-7.1, 1.83, 24.68], [-4.07, -0.99, 24.35], [-5.11, 3.19, 24.09], [-7.06, -0.53, 24.01], [-5.65, -3.04, 23.68], [-5.19, 0.88, 23.52], [-3.15, -0.09, 22.22], [-7.0, 1.76, 22.39], [-5.62, -0.71, 21.68], [-5.86, 4.37, 21.82], [-4.44, 1.79, 21.46], [-8.1, 3.66, 21.39], [-8.79, -0.21, 33.21], [-10.05, -5.09, 32.96], [-11.07, -0.9, 32.87], [-8.92, -2.52, 32.73], [-9.85, 1.71, 32.52], [-11.32, -3.18, 32.78], [-9.0, -4.27, 31.06], [-8.73, -0.16, 30.91], [-7.25, -2.69, 30.7], [-11.66, 0.19, 30.64], [-10.22, -2.35, 30.35], [-9.89, 1.77, 30.17], [-7.81, 0.79, 28.93], [-9.1, -4.23, 28.78], [-10.1, 0.0, 28.46], [-7.95, -1.5, 28.42], [-8.98, 2.69, 28.07], [-10.16, -2.34, 27.89], [-8.29, -3.23, 26.79], [-7.83, 0.79, 26.61], [-10.51, -4.05, 26.27], [-10.78, 1.22, 26.2], [-9.37, -1.34, 25.88], [-8.87, 2.68, 25.69], [-11.03, -0.53, 24.42], [-8.21, -3.22, 24.41], [-9.23, 0.99, 24.05], [-11.21, -2.81, 24.0], [-12.18, 1.38, 23.8], [-9.42, -1.27, 23.54], [-7.35, -2.26, 22.35], [-11.01, -0.37, 21.9], [-9.53, -3.0, 21.95], [-9.87, 2.13, 21.74], [-8.4, -0.42, 21.4], [-9.76, -5.22, 21.72]], "largest_force_eV_per_A": 0.073}, "notes_on_the_results": {"warnings": ["The joined cell has rearranged, moving an atom of W in W₅Si₃ by 1.5 Å, and another search could end elsewhere."]}, "run_times": ["structure search with the learned potential PET-MAD and D3 (204 atoms): 538 s on 16 vCPUs (AMD EPYC).", "r²SCAN+rVV10 relaxation of a slab in our DFT code, 7 runs (96 to 204 atoms): 129 to 1,405 s each on 16 vCPUs (AMD EPYC, Intel Xeon).", "r²SCAN+rVV10 single point of a slab in our DFT code, 3 runs (204 atoms): 225 to 435 s each on 60 vCPUs (AMD EPYC, Intel Xeon).", "r²SCAN+rVV10 single point of a slab in our DFT code, 4 runs (96 to 108 atoms): 81 to 197 s each on 16 vCPUs (AMD EPYC, Intel Xeon)."]}